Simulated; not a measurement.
{"conductor": "TaN (rock salt)", "space_group": "Fm-3m (225)", "shape": "a free-standing (100) film", "atoms_in_the_bare_cut's_repeat": "Ta5N5", "nominal_thickness_nm_at_r²SCAN's_lattice": 1.1, "series": ["The (100) films of TaN (rock salt)", "Conductors' bare films of about 1.15 nm in thickness"], "about": "The ballistic conductance counts the channels that are open along the current, with the atoms at rest. It's the most that this perfect periodic structure could pass, with ideal contacts, and isn't a resistivity: a real line conducts far less once it's longer than a mean free path, and roughness can scatter its surface's states most.", "method": "Plane-wave PAW DFT in VASP, in r²SCAN, PBEsol, RPBE and PBEsol+SOC, at 450 eV, with the datasets N and Ta_pv, about 15 Å of vacuum and no dipole correction. The structure is r²SCAN's, and in PBEsol and RPBE it's scaled evenly to that method's own bulk volume, without being relaxed again. PBEsol+SOC adds spin–orbit coupling to PBEsol's converged potential, without further self-consistency. The self-consistent run, which gives the work function, has a Gaussian smearing of 0.06 eV, and k-points that span 60 Å or more. In its fixed potential we took the bands and their slopes at 450 k-points in r²SCAN. Our own script then continued each level linearly across its cell of that mesh, found the chemical potential at 300 K, and averaged the number of open channels over the electrons' energies. The bulk's values are calculated likewise, along the same direction. The nominal thickness is that of a layer that holds the conductor's atoms at the bulk's mean volume for an atom. The excess energy is at 0 K, over as much of the bulk crystal as its atoms make. 1 fΩ m² is 10⁻¹⁵ Ω m², and one quantum is 77.5 µS.", "structure_found_by": "It's a flat cut through the crystal. It keeps r²SCAN's bulk lattice along its plane, in the shortest repeat. PBEsol relaxed all its atoms, both as cut and from a shaken start with no symmetry. The shaken one ended 0.044 eV lower, and r²SCAN then relaxed that. Longer repeats and other packings weren't searched, so it needn't be the lowest form, and a real film might reconstruct or break up. r²SCAN's relaxation has 0.1 eV of smearing, and k-points that span 40 Å or more. With those it also tried a start with parallel moments and one with mixed signs. No moment of 0.1 μB stayed that lowers the cell by 3 meV, so the final runs start with no spin.", "tests": "Our sums gave free electrons' exact conductance within 1% in one, two and three dimensions, but they can miscount at a node or a small gap, usually upwards, unless the mesh there is very fine. Several metals' bulk conductances are within about 1% of those that a second code, our DFT code, gave by another method, and CoSi's and CuAl2's within 3%. A finer mesh moved most tested bulks' by at most about 1%. In seven films, of Cu, Ru, Mo, NiAl, MoP, CoSi and NbAs, a cutoff of 600 eV, 5 Å more vacuum, denser k-points or a finer mesh for the bands moved r²SCAN's conductance by at most 1.1%, its excess energy by 0.4% and its work function by 0.03 eV (0.7%). ", "lab_check": "The conductance hasn't been checked against measurements. The work functions missed our check, on 24 clean faces of ten elements, in films of 1.5 nm or more, against Derry, Kern and Worth's recommended values (as arXiv:1902.07811 quotes them). On average r²SCAN's were 0.28 eV (5.9%) off, PBEsol's 0.20 eV (4.2%) and RPBE's 0.41 eV (8.7%), mostly too low, where our mark was 5%. Their changes between faces were 38 to 43% off, against a mark of 35%, though about 89% had the right sign.", "doubts": ["Some of these results are doubtful; see the notes after them."], "results": {"r²SCAN": {"ballistic_conductance_along": {"[011]": {"in_quanta_of_2e2_over_h_per_nm_of_width": 17.1, "per_area_of_the_cross_section_per_fOhm_m2": 1.21, "the_bulk's_per_fOhm_m2": 1.65, "over_the_bulk's": 0.732, "quanta_with_the_chemical_potential_shifted_by_eV": {"-0.2": 15.5, "-0.1": 16.4, "+0.1": 16.1, "+0.2": 15.7}, "conductivity_over_the_bulk's_if_all_states_had_one_lifetime": 0.534}, "[001]": {"in_quanta_of_2e2_over_h_per_nm_of_width": 14.5, "per_area_of_the_cross_section_per_fOhm_m2": 1.02, "the_bulk's_per_fOhm_m2": 1.49, "over_the_bulk's": 0.688, "quanta_with_the_chemical_potential_shifted_by_eV": {"-0.2": 11.9, "-0.1": 13.1, "+0.1": 14.5, "+0.2": 14.5}, "conductivity_over_the_bulk's_if_all_states_had_one_lifetime": 0.489}}, "density_of_states_at_the_chemical_potential_per_eV_and_atom_of_the_conductor": 0.498, "the_bulk's_density_of_states": 0.388, "work_function_eV": 2.84, "excess_energy_eV_per_atom": 0.132, "excess_energy_per_nominal_surface_J_m2": 1.1}, "PBEsol": {"lengths_scaled_by": 0.9947, "ballistic_conductance_along": {"[011]": {"in_quanta_of_2e2_over_h_per_nm_of_width": 17.2, "per_area_of_the_cross_section_per_fOhm_m2": 1.22, "the_bulk's_per_fOhm_m2": 1.67, "over_the_bulk's": 0.731, "quanta_with_the_chemical_potential_shifted_by_eV": {"-0.2": 16.2, "-0.1": 16.3, "+0.1": 16.8, "+0.2": 16.5}, "conductivity_over_the_bulk's_if_all_states_had_one_lifetime": 0.531}, "[001]": {"in_quanta_of_2e2_over_h_per_nm_of_width": 14.4, "per_area_of_the_cross_section_per_fOhm_m2": 1.02, "the_bulk's_per_fOhm_m2": 1.5, "over_the_bulk's": 0.68, "quanta_with_the_chemical_potential_shifted_by_eV": {"-0.2": 12.9, "-0.1": 12.8, "+0.1": 14.9, "+0.2": 14.7}, "conductivity_over_the_bulk's_if_all_states_had_one_lifetime": 0.469}}, "density_of_states_at_the_chemical_potential_per_eV_and_atom_of_the_conductor": 0.514, "the_bulk's_density_of_states": 0.391, "work_function_eV": 3.05, "excess_energy_eV_per_atom": 0.169, "excess_energy_per_nominal_surface_J_m2": 1.41}, "RPBE": {"lengths_scaled_by": 1.0086, "ballistic_conductance_along": {"[011]": {"in_quanta_of_2e2_over_h_per_nm_of_width": 17.1, "per_area_of_the_cross_section_per_fOhm_m2": 1.19, "the_bulk's_per_fOhm_m2": 1.62, "over_the_bulk's": 0.738, "quanta_with_the_chemical_potential_shifted_by_eV": {"-0.2": 15.8, "-0.1": 16.1, "+0.1": 16.6, "+0.2": 16.2}, "conductivity_over_the_bulk's_if_all_states_had_one_lifetime": 0.538}, "[001]": {"in_quanta_of_2e2_over_h_per_nm_of_width": 14.4, "per_area_of_the_cross_section_per_fOhm_m2": 1.0, "the_bulk's_per_fOhm_m2": 1.45, "over_the_bulk's": 0.69, "quanta_with_the_chemical_potential_shifted_by_eV": {"-0.2": 12.5, "-0.1": 12.7, "+0.1": 14.7, "+0.2": 14.4}, "conductivity_over_the_bulk's_if_all_states_had_one_lifetime": 0.479}}, "density_of_states_at_the_chemical_potential_per_eV_and_atom_of_the_conductor": 0.538, "the_bulk's_density_of_states": 0.413, "work_function_eV": 2.8, "excess_energy_eV_per_atom": 0.105, "excess_energy_per_nominal_surface_J_m2": 0.86}, "PBEsol+SOC": {"lengths_scaled_by": 0.9947, "ballistic_conductance_along": {"[011]": {"in_quanta_of_2e2_over_h_per_nm_of_width": 16.9, "per_area_of_the_cross_section_per_fOhm_m2": 1.2, "the_bulk's_per_fOhm_m2": 1.58, "over_the_bulk's": 0.76, "quanta_with_the_chemical_potential_shifted_by_eV": {"-0.2": 15.7, "-0.1": 16.1, "+0.1": 16.1, "+0.2": 15.7}, "conductivity_over_the_bulk's_if_all_states_had_one_lifetime": 0.567}, "[001]": {"in_quanta_of_2e2_over_h_per_nm_of_width": 14.1, "per_area_of_the_cross_section_per_fOhm_m2": 1.0, "the_bulk's_per_fOhm_m2": 1.41, "over_the_bulk's": 0.709, "quanta_with_the_chemical_potential_shifted_by_eV": {"-0.2": 12.6, "-0.1": 12.9, "+0.1": 14.2, "+0.2": 14.0}, "conductivity_over_the_bulk's_if_all_states_had_one_lifetime": 0.498}}, "density_of_states_at_the_chemical_potential_per_eV_and_atom_of_the_conductor": 0.49, "the_bulk's_density_of_states": 0.39}}, "agreement_on_the_conductance_per_area": {"[011]": {"range_across_methods_as_percent_of_their_mean": 2, "it_is": "below the bulk's in every method"}, "[001]": {"range_across_methods_as_percent_of_their_mean": 2, "it_is": "below the bulk's in every method"}}, "inside_the_film": {"about": "In r²SCAN. The shares of the conductance along [011] weigh each state by its projections on the atoms' spheres, which favour d orbitals.", "layers": 5, "spacings_of_the_top_layers_in_the_bulk_and_here_A": [[2.2, 2.225], [2.2, 2.221], [2.2, 2.19]], "percent_of_the_conductance_by_layer_from_the_top": [["TaN", 20.3], ["TaN", 21.1], ["TaN", 18.9], ["TaN", 18.9], ["TaN", 20.7]]}, "structure_in_r²SCAN": {"repeat_A": [[3.111, 0.0, 0.0], [0.0, 3.111, 0.0]], "currents'_directions": {"[011]": [1.0, 0.0, 0.0], "[001]": [0.707, 0.707, 0.0]}, "atoms_A": [["N", 1.642, 1.611, 7.309], ["Ta", 0.066, 0.037, 7.643], ["N", 0.162, 0.137, 9.659], ["Ta", 1.705, 1.679, 9.679], ["N", 1.469, 1.477, 11.942], ["Ta", -0.091, -0.081, 11.776], ["N", 0.016, 0.015, 13.967], ["Ta", 1.567, 1.567, 14.192], ["N", 1.451, 1.476, 16.503], ["Ta", -0.121, -0.093, 16.106]]}, "notes_on_the_results": {"doubts": ["In this crystal's thicker (100) films even the interior relaxes away from rock salt, by about 0.2 Å, to below the ideal crystal that is our reference. So on the whole the excess energy for each area keeps falling with thickness (in r²SCAN from 1.03 J/m² at 0.44 nm to −0.61 at 3.08 nm), and isn't a surface energy. Nor is the conductance over the bulk's only an effect of size."]}, "run_times": ["r²SCAN relaxation of a bulk crystal, in VASP, 2 runs (2 atoms): 19 to 34 s each on 16 vCPUs (AMD EPYC, Intel Xeon).", "r²SCAN bands of a bulk crystal, in VASP (2 atoms): 285 s on 16 vCPUs (Intel Xeon).", "PBEsol relaxation of a bulk crystal, in VASP, 2 runs (2 atoms): 20 to 42 s each on 16 vCPUs (AMD EPYC, Intel Xeon).", "PBEsol bands of a bulk crystal, in VASP (2 atoms): 101 s on 16 vCPUs (Intel Xeon).", "RPBE relaxation of a bulk crystal, in VASP, 2 runs (2 atoms): 15 to 23 s each on 16 vCPUs (AMD EPYC).", "RPBE bands of a bulk crystal, in VASP (2 atoms): 81 s on 16 vCPUs (AMD EPYC).", "PBEsol bands with spin–orbit coupling of a bulk crystal, in VASP (2 atoms): 402 s on 16 vCPUs (Intel Xeon).", "PBEsol relaxation of a film, in VASP, 2 runs (10 atoms): 123 to 771 s each on 16 vCPUs (AMD EPYC).", "r²SCAN relaxation of a film, in VASP (10 atoms): 4,517 s on 16 vCPUs (AMD EPYC).", "r²SCAN single point of a film, in VASP, 2 runs (10 atoms): 1,375 to 1,628 s each on 16 vCPUs (AMD EPYC).", "r²SCAN bands of a film, in VASP (10 atoms): 2,003 s on 16 vCPUs (AMD EPYC).", "r²SCAN single point of a bulk crystal, in VASP (2 atoms): 69 s on 16 vCPUs (AMD EPYC).", "PBEsol bands of a film, in VASP (10 atoms): 1,398 s on 16 vCPUs (AMD EPYC).", "PBEsol single point of a bulk crystal, in VASP (2 atoms): 17 s on 16 vCPUs (Intel Xeon).", "RPBE bands of a film, in VASP (10 atoms): 933 s on 16 vCPUs (AMD EPYC).", "RPBE single point of a bulk crystal, in VASP (2 atoms): 24 s on 16 vCPUs (Intel Xeon).", "PBEsol bands with spin–orbit coupling of a film, in VASP (10 atoms): 2,918 s on 16 vCPUs (Intel Xeon)."]}